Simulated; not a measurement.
{"formula": "CsMg4Pb2", "space_group": "R-3m", "property": "electric field gradients and quadrupole couplings", "method": {"name": "r²SCAN", "program": "dft", "known_error": "In our tests on 74 crystals, 83 quadrupole couplings of various elements lay typically 10% from the measured ones, and within 25% four times in five, though small ones can be far off."}, "notes": ["The gradients are for atoms at rest. Vzz is the tensor's principal value of largest size. A coupling is the size of eQVzz/h, for the isotope's tabulated quadrupole moment Q (Stone, IAEA, INDC(NDS)-0833, 2021). A site's number counts its element's sites in the structure's order.", "Spin–orbit coupling is left out, which can move the gradients at and beside Pb. In our tests it moved some heavy elements' by next to nothing, and Bi's in Bi₂Se₃ by over half.", "We haven't compared a gradient at Pb with measurement, so the known error doesn't cover it."], "caution": "Some of these results are doubtful; see the notes after them.", "values": {"sites": {"Cs": {"Vzz_1e21_V_per_m2": -6.12, "asymmetry": 0.0, "isotope": "133Cs", "quadrupole_coupling_size_MHz": 0.508, "highest_NQR_line_MHz": 0.109}, "Mg1": {"Vzz_1e21_V_per_m2": -0.28, "asymmetry": 0.0, "Vzz_axis": "along c (towards a neighbouring Pb)", "isotope": "25Mg", "quadrupole_coupling_size_MHz": 1.36, "highest_NQR_line_MHz": 0.407}, "Mg2": {"Vzz_1e21_V_per_m2": 1.01, "asymmetry": 0.0, "Vzz_axis": "along c (towards a neighbouring Mg)", "isotope": "25Mg", "quadrupole_coupling_size_MHz": 4.88, "highest_NQR_line_MHz": 1.46}, "Pb": {"Vzz_1e21_V_per_m2": 4.15, "asymmetry": 0.0}}}, "structure": {"cell": {"a": 5.016, "c": 30.781}, "sites": [["Cs", "3a", 0, 0, 0], ["Mg", "6c", 0, 0, 0.1441], ["Mg", "6c", 0, 0, 0.4479], ["Pb", "6c", 0, 0, 0.2418]], "relaxed_in": "r²SCAN", "starting_structure": "a calculated one from the Alexandria database"}, "ground_state": {"method": "r²SCAN", "program": "dft", "energy_above_hull_meV_per_atom": 19, "magnetic_order": "none"}, "notes_on_the_results": {"notes": ["At Cs and Pb, a coarser mesh of k-points may change the gradient by up to a quarter, or by 0.04 × 10²¹ V/m² where it is small."]}, "run_times": {"this_property": ["r²SCAN single point with electric field gradients, 2 runs (7 atoms): 11 s (2,048 k-points) and 12 s (1,323 k-points) on 16 vCPUs (Intel Xeon)."]}}